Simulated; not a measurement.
{"formula": "MgCd4Se5", "space_group": "R3m", "property": "lattice thermal conductivity", "of": {"temperature_K": 600}, "method": {"name": "the phonons' Boltzmann equation with three-phonon, four-phonon and isotope scattering, and wave-like tunnelling between branches, on forces from r²SCAN+rVV10", "program": "The DFT code, phono3py 4.13 and FourPhonon 1.3, with our own scripts for the force constants", "known_error": "In our tests near 300 K, some in PBEsol, crystals that were too anharmonic for this method or had imaginary modes came out at 0.3 to 4 times the measured value."}, "notes": ["Mg and Cd are ordered here on sites with like surroundings, over which a real sample may mix them at random. The conductivity is the ordered model's. Scattering by disorder is left out, so the disordered alloy's may be several times lower, above all where it mixes unlike masses.", "An element's sites are numbered in the order in which the structure lists them.", "Wavevectors q are in the reciprocal axes of the conventional cell.", "The remaining notes are on the crystal's structure and ground state.", "The gap in r²SCAN+rVV10 is typically 20 to 30% too narrow, by our tests."], "caution": "Some of these results are doubtful; see the notes after them.", "values": {"conductivity_W_per_m_K": null}, "structure": {"cell": {"a": 4.292, "c": 52.504}, "sites": [["Mg", "3a", 0, 0, 0], ["Cd", "3a", 0, 0, 0.1998], ["Cd", "3a", 0, 0, 0.3982], ["Cd", "3a", 0, 0, 0.6005], ["Cd", "3a", 0, 0, 0.7991], ["Se", "3a", 0, 0, 0.1495], ["Se", "3a", 0, 0, 0.3478], ["Se", "3a", 0, 0, 0.5503], ["Se", "3a", 0, 0, 0.7488], ["Se", "3a", 0, 0, 0.9512]], "relaxed_in": "r²SCAN+rVV10", "starting_structure": "a calculated one from the Alexandria database"}, "ground_state": {"method": "r²SCAN+rVV10", "program": "dft", "energy_above_hull_meV_per_atom": 7, "magnetic_order": "none"}, "notes_on_the_results": {"notes": ["The conductivity isn't settled, since in displacements as large as thermal motion's at 600 K the cubic forces are 33.7% of the harmonic ones, and we trust force constants of the lattice at rest only up to 30%. Its phonons' widths are on average 5.5% of their frequencies. The fitted force constants give no imaginary phonon.", "The solution itself came to 1.93 W/(m K), as a mean over directions. That and the figures below may be far off, and count as no values. In our tests, crystals that were too anharmonic mostly came out at 0.4 to 0.9 times their measured conductivities, but CuI at 4 times. The force constants were fitted to the forces in 142 randomly displaced supercells, with Born charges found by perturbation theory with r²SCAN.", "By direction, the solution came to 2.12 W/(m K) in the plane of a and b, and 1.54 along c.", "The heat capacity is 1.47 MJ/(m³ K). In displacements as large as classical thermal motion's, the cubic forces are 34% of the harmonic ones. The strongest bonds set that figure, which says little of a loosely held atom. Over all the modes, most of which carry little heat, the phonons' widths are on average 5.5% of their frequencies, and would be 2.9% without four-phonon scattering. Four-phonon collisions make 44% of the scattering of those that carry the heat.", "Half of the heat is carried by phonons below 30 cm⁻¹, and nine tenths below 89, in a spectrum that reaches 318 and whose widest gap runs from 207 to 260. Half is carried by free paths of over 26 nm, in modes that hold 1.2% of the heat capacity. Half is carried by phonons that are faster than 1.8 km/s, and half by those that live longer than 14 ps. These medians follow whichever modes still carry the heat, so more scattering can raise them.", "By frequency, in steps of 20 cm⁻¹ from zero, the shares of the heat are 25, 39, 16, 7, 6 and 5%, with 2% above 120. By branch, counted from the lowest at each wavevector, the first 6 carry 19, 21, 12, 4, 5 and 3%, and the other 24 together 35%.", "These are the 8 modes with the largest shares of the heat on this mesh of 867 wavevectors, each with its number of equivalent wavevectors, its frequency, speed and lifetime, and their joint share: branch 3 at q = (1/17, 0, 0), ×6, 21 cm⁻¹, 4.0 km/s, 43 ps, 6.2%; branch 2 at q = (1/17, 0, 0), ×6, 9 cm⁻¹, 1.8 km/s, 170 ps, 5.3%; branch 1 at q = (1/17, 0, 0), ×6, 8 cm⁻¹, 1.8 km/s, 160 ps, 4.8%; branch 2 at q = (0, 1/17, 1), ×6, 18 cm⁻¹, 2.2 km/s, 46 ps, 2.1%; branch 2 at q = (1/17, 1/17, 1), ×12, 20 cm⁻¹, 1.8 km/s, 35 ps, 1.8%; branch 5 at q = (1/17, 0, 1), ×6, 30 cm⁻¹, 3.4 km/s, 15 ps, 1.7%; branch 1 at q = (1/17, 1/17, 1), ×12, 18 cm⁻¹, 1.8 km/s, 33 ps, 1.7%; branch 1 at q = (1/17, 0, 1), ×6, 15 cm⁻¹, 1.8 km/s, 47 ps, 1.4%. The modes nearest Γ also stand for the longer waves that the mesh misses, so their shares, and those of the lowest frequencies, depend on the mesh. The four-phonon rates are sampled at random, so the lifetime and share of a mode that is scattered mostly that way can be far off.", "It would be 107% higher without four-phonon scattering, 1% higher with one isotope of each element, and 1% lower by relaxation times, which treat every collision as resisting the flow. The rise without four-phonon scattering is more than those collisions' share suggests, partly since it rests on modes with little other scattering, which are sampled coarsely. Tunnelling between modes gives 8% of it, or 0.15 W/(m K), which is left out of the shares of the heat above. Our own correction for the longest sound waves, which phono3py's mesh samples poorly, gives 11% of the conductivity. In grains of 100 nm, whose walls scatter every phonon, it is 1.38 W/(m K), or 72% as much. Of the heat in those grains, tunnelling aside, half is carried below 39 cm⁻¹ and nine tenths below 98, and the lowest three branches carry 39%. With the bulk crystal's tunnelling, the conductivity within such a grain is 1.56 W/(m K) along a, 1.56 along b and 1.00 along c. Tunnelling isn't calculated again for the mean values without four-phonon scattering, with one isotope of each element and in grains, but is held at 0.15 W/(m K).", "By the fitted force constants, the lowest optical mode at Γ is 24 cm⁻¹, moving the atoms mostly perpendicular to c, with 62% of its kinetic energy on Cd (20% on Cd2 and 20% on Cd3) and 38% on Se (13% on Se4 and 12% on Se5); and the lowest mode of the waves that double the cell, at q = (0, 0, 3/2), is 13 cm⁻¹, moving the atoms mostly perpendicular to c, with 59% of its kinetic energy on Cd (25% on Cd1 and 18% on Cd4) and 41% on Se (17% on Se3 and 12% on Se1). Under 40 cm⁻¹ the fit can be off by tens of cm⁻¹, and can hide a weak instability.", "At 600 K its phonons are strongly damped. Heat then also shifts their frequencies, which is left out, and can change the value by a third or more.", "A separate calculation of its harmonic spectrum, by frozen waves, found no imaginary mode at its own wavevectors."]}, "run_times": {"this_property": ["Drawing of randomly displaced supercells: 1 s on 4 vCPUs (Intel Xeon).", "r²SCAN+rVV10 single point, 146 runs: from 8 s (40 atoms, 4 k-points) to 55 s (50 atoms, 24 k-points) on 16 vCPUs, summing to 38 min.", "r²SCAN DFPT permittivity and Born charges with their ground state (10 atoms, 100 k-points, 675-point k-mesh for the density and further k-points of its own for the field's response): 94 s on 16 vCPUs (AMD EPYC).", "phono3py and FourPhonon, phonon Boltzmann transport with three-phonon scattering and randomly sampled four-phonon processes, after a fit of force constants to given forces (10 atoms, 867 three-phonon q-points): 3.0 min on 16 vCPUs (AMD EPYC).", "Together these used 11 vCPU-hours."]}}